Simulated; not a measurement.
{"formula": "MoMn2P12", "space_group": "C2/c", "property": "lattice thermal conductivity", "of": {"temperature_K": 600}, "method": {"name": "the phonons' Boltzmann equation with three-phonon, four-phonon and isotope scattering, and wave-like tunnelling between branches, on forces from r²SCAN", "program": "The DFT code, phono3py 4.13 and FourPhonon 1.3, with our own scripts for the force constants", "known_error": "In our test of r²SCAN near 300 K on 44 crystals that are bonded in three dimensions, it lay typically 13% above single crystals' measured values and 50% above polycrystals', and one in ten was off by a factor of 2."}, "notes": ["The conductivity is a mean over directions, for the perfect lattice as it is at 0 K, whether or not that survives to this temperature.", "The force constants were fitted to the forces in 70 randomly displaced supercells, without the long-range forces of Born charges, for which the crystal's gap in r²SCAN is too narrow.", "The strongest bonds set the cubic forces' share, which says little of a loosely held atom.", "The carriers' medians are weighted by the heat that each mode carries, and that of the free path needn't be the product of the other two. These medians follow whichever modes still carry the heat, so more scattering can raise them.", "Branches are counted from the lowest at each wavevector.", "The phonons' mesh has 210 wavevectors, and a listed mode's share of the heat is that of all its equivalent wavevectors together. The modes nearest Γ also stand for the longer waves that the mesh misses, so their shares, and those of the lowest frequencies, depend on the mesh.", "Tunnelling between branches is in the conductivity, and is left out of the shares of the heat and of the medians.", "The crystal is taken as perfectly ordered, and any mixing of its elements on one kind of site, as in a solid solution, would usually lower the conductivity, and greatly if their masses differ widely.", "An element's sites are numbered in the order in which the structure lists them.", "Wavevectors q are in the reciprocal axes of the conventional cell."], "caution": "The crystal's structure or ground state is in some doubt; see the notes after the results.", "structure": {"cell": {"a": 15.977, "b": 5.72, "c": 10.572, "beta": 115.95}, "sites": [["Mo", "4e", 0, 0.1952, 0.25], ["Mn", "8f", 0.1806, 0.3093, 0.0458], ["P", "8f", 0.0332, 0.4548, 0.9266], ["P", "8f", 0.0616, 0.1399, 0.6668], ["P", "8f", 0.1165, 0.0518, 0.5046], ["P", "8f", 0.1532, 0.325, 0.241], ["P", "8f", 0.1781, 0.3239, 0.8366], ["P", "8f", 0.2271, 0.323, 0.5751]], "relaxed_in": "r²SCAN", "starting_structure": "a calculated one from the Materials Project"}, "values": {"conductivity_W_per_m_K": 13, "conductivity_by_axis_W_per_m_K": {"a": 14, "b": 14, "c": 12}, "principal_conductivities_W_per_m_K": [12, 14, 14], "isotopically_pure_conductivity_W_per_m_K": 14, "conductivity_in_100_nm_grains_W_per_m_K": 9.0, "conductivity_by_axis_within_one_100_nm_grain_W_per_m_K": {"a": 9.2, "b": 9.7, "c": 8.1}, "frequency_below_which_heat_is_carried_in_100_nm_grains_cm-1": {"50%": 137, "90%": 237}, "percent_of_heat_by_the_lowest_three_branches_in_100_nm_grains": 54, "lattice_thermal_diffusivity_mm2_per_s": 5.0, "isochoric_heat_capacity_MJ_per_m3_K": 2.7, "heat_carriers": {"median_free_path_nm": 42, "median_speed_km_per_s": 4.8, "median_lifetime_ps": 8.8, "percent_of_heat_capacity_that_carries_half_the_heat": 1.3}, "frequency_below_which_heat_is_carried_cm-1": {"50%": 116, "90%": 211}, "percent_of_heat_by_frequency_cm-1": {"0 to 50": 9, "50 to 100": 32, "100 to 150": 30, "150 to 200": 18, "200 to 250": 6, "250 to 300": 3, "over 300": 3}, "percent_of_heat_by_branch": {"1": 22, "2": 21, "3": 22, "4": 6, "5": 6, "6": 4, "7 to 90": 20}, "modes_that_carry_the_most_heat": [{"branch": 3, "at": "q = (0, 1/7, 0)", "equivalent_wavevectors": 2, "frequency_cm-1": 73, "speed_km_per_s": 8.5, "lifetime_ps": 19, "percent_of_heat": 2.1}, {"branch": 2, "at": "q = (1/3, 0, −1/5)", "equivalent_wavevectors": 2, "frequency_cm-1": 42, "speed_km_per_s": 5.6, "lifetime_ps": 46, "percent_of_heat": 1.7}, {"branch": 3, "at": "q = (0, 0, 1/5)", "equivalent_wavevectors": 2, "frequency_cm-1": 58, "speed_km_per_s": 8.2, "lifetime_ps": 22, "percent_of_heat": 1.6}, {"branch": 3, "at": "q = (0, 1/7, 1/5)", "equivalent_wavevectors": 4, "frequency_cm-1": 90, "speed_km_per_s": 8.0, "lifetime_ps": 11, "percent_of_heat": 1.6}, {"branch": 3, "at": "q = (1/3, 1/7, −1/5)", "equivalent_wavevectors": 4, "frequency_cm-1": 95, "speed_km_per_s": 7.9, "lifetime_ps": 11, "percent_of_heat": 1.5}, {"branch": 3, "at": "q = (1/3, 1/7, 0)", "equivalent_wavevectors": 4, "frequency_cm-1": 99, "speed_km_per_s": 8.2, "lifetime_ps": 9.9, "percent_of_heat": 1.5}, {"branch": 3, "at": "q = (1/3, 0, −1/5)", "equivalent_wavevectors": 2, "frequency_cm-1": 66, "speed_km_per_s": 8.3, "lifetime_ps": 18, "percent_of_heat": 1.5}, {"branch": 3, "at": "q = (1/3, 0, 0)", "equivalent_wavevectors": 2, "frequency_cm-1": 66, "speed_km_per_s": 8.4, "lifetime_ps": 18, "percent_of_heat": 1.4}], "heat_capacity_weighted_anharmonic_linewidth_percent_of_frequency": 0.56, "cubic_forces_at_classical_thermal_displacements_percent_of_harmonic": 17, "four_phonon_percent_of_heat_carrying_phonons_scattering": 5, "tunnelling_percent_of_conductivity": 4}, "ground_state": {"method": "r²SCAN", "program": "dft", "energy_above_hull_meV_per_atom": 11, "magnetic_order": "none"}, "notes_on_the_results": {"notes": ["The direction of the lowest principal value lies 4° from the normal to a and b.", "The conductivity would be 6% higher without four-phonon scattering, and 1% higher in the relaxation-time approximation.", "Our own correction for the longest sound waves, which phono3py's mesh samples poorly, gives 12% of the conductivity.", "The grains' walls are taken to scatter every phonon. The conductivity in grains includes 0.50 W/(m K) of tunnelling, which was calculated again with the walls' scattering added to the modes' widths. The values by axis within one grain include tunnelling.", "Tunnelling isn't calculated again for the mean values without four-phonon scattering and with one isotope of each element, but is held at 0.49 W/(m K).", "By the fitted force constants, the lowest optical mode at Γ is 157 cm⁻¹, moving the atoms mostly along b, with 68% of its kinetic energy on P (21% on P6 and 17% on P3) and 32% on Mn; and the lowest mode of the waves that double the cell, at q = (0, 0, 1/2), is 88 cm⁻¹, moving the atoms mostly along b, with 64% of its kinetic energy on P (12% on P6 and 11% on P5), 20% on Mn and 16% on Mo. A mode can be low because its atoms are heavy, so these shares needn't show which atom is held most loosely.", "A separate calculation of its harmonic spectrum, by frozen waves, found no imaginary mode at its own wavevectors.", "The remaining notes are on the crystal's structure and ground state.", "In r²SCAN, a gap as narrow as this crystal's is often half the real one, or less."]}, "run_times": {"this_property": ["Drawing of randomly displaced supercells: 4 s on 4 vCPUs (Intel Xeon).", "r²SCAN single point, 74 runs: from 23 s (90 atoms, 12 k-points) to 3.3 min (150 atoms, 32 k-points) on 16 vCPUs, summing to 85 min.", "phono3py and FourPhonon, phonon Boltzmann transport with three-phonon scattering and randomly sampled four-phonon processes, after a fit of force constants to given forces (30 atoms, 210 three-phonon q-points): 10 min on 16 vCPUs (AMD EPYC).", "Together these used 25 vCPU-hours."]}}